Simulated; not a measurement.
{"formula": "LaPt2B", "space_group": "P6_222", "property": "surface energy and work function", "of": {"face": "(1 1 -2 1)", "terminations": ["B, with Pt at 0.34 Å beneath it as cut", "B, with B at 0.44 Å and Pt at 0.78 Å beneath it as cut"]}, "method": {"name": "r²SCAN on a slab", "program": "dft", "known_error": "In our r²SCAN tests, work functions were 0.2 eV too low on average and up to 0.7 (37 faces of 16 crystals), and five elements' mean surface energies within 21% of measurement; compounds' are untested."}, "notes": ["The surface stress is rough: in our test on one face of a metal, it went from 0.8 to 1.9 N/m with the mesh and the thickness.", "The slab's two sides differ, so its energy and stress are their means, and any pair of numbers is in the order of the terminations.", "The slab is bare and stoichiometric. A learned potential (PET-OMat) chose its cut and starting positions, from which r²SCAN relaxed it, with its middle held. A reconstruction may have been missed, and no other thickness was tried.", "The values leave out spin–orbit coupling."], "caution": "Some of these results are doubtful; see the notes after them.", "structure": {"cell": {"a": 5.553, "c": 7.978}, "sites": [["La", "3c", 0.5, 0, 0], ["Pt", "6i", 0.1544, 0.3088, 0], ["B", "3d", 0.5, 0, 0.5]], "relaxed_in": "r²SCAN", "starting_structure": "a measured one from the Crystallography Open Database", "slab": {"atoms": 48, "thickness_A": 10.5, "surface_cell": {"a": 9.62, "b": 9.72, "gamma": 60.3}}}, "values": {"mean_surface_energy_J_per_m2": 1.33, "work_function_eV": [3.47, 3.58], "mean_tensile_surface_stress_averaged_over_directions_N_per_m": 1.7, "outer_atoms_move_out_from_slab_middle_A": [{"B": -0.25}, {"B": -2.11}]}, "ground_state": {"method": "r²SCAN", "program": "dft", "energy_above_hull_meV_per_atom": 0, "magnetic_order": "none"}, "notes_on_the_results": {"notes": ["Relaxing forms new Pt–B bonds of 2.30 Å in place of severed ones.", "It moves B atoms by up to 2.3 Å, so the values are of a face that has rearranged, and may no longer end as it was cut.", "The cut breaks 19.7 La–Pt (3.14 to 3.32 Å), 9.8 La–B (3.08 Å), 4.9 La–La (3.84 Å), 4.9 Pt–B (2.13 Å) and 2.5 Pt–Pt (2.97 Å) bonds per nm², for the two new faces together."]}, "run_times": {"this_property": ["The learned potential PET-OMat, first guess at the structure, which DFT may not use (12 atoms): 8 s on 4 vCPUs (AMD EPYC).", "The learned potential PET-OMat, screening and relaxations of candidate slabs, 4 runs (at most 112 atoms): from 55 s (1 face) to 3.2 min (13 faces) on 16 vCPUs, summing to 7.2 min.", "r²SCAN relaxation in a fixed cell, 6 runs (cell with vacuum): from 63 s (24 atoms, 49 k-points, 6 steps) to 4.4 min (72 atoms, 20 k-points, 5 steps) on 16 vCPUs (AMD EPYC), summing to 13 min.", "r²SCAN single point, 7 runs: from 50 s (24 atoms, 100 k-points, cell with vacuum) to 4.0 min (72 atoms, 35 k-points, cell with vacuum) on 16 vCPUs (AMD EPYC), summing to 13 min.", "r²SCAN single point, 4 runs: from 44 s (12 atoms, 900 k-points) to 2.8 min (24 atoms, 540 k-points) on 4 vCPUs, summing to 7.2 min.", "Together these used 9.4 vCPU-hours.", "These runs were for 6 cuts of its faces together."]}}